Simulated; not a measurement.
{"formula": "BaAg2O2", "space_group": "I4_1/amd", "property": "large polarons", "method": {"name": "r²SCAN, by Fröhlich's model and Feynman's solution of it, from the band masses, the Born charges and the vibrations at Γ", "program": "dft", "known_error": "In our tests on six simple semiconductors and halides, the electrons' coupling lay within 20% of the value that follows from measurements in five (listed by Devreese, arXiv:cond-mat/0004497) and was half of it in CuCl (whose measured phonon we took from memory), and holes, edges of d or f bands and compounds of Pb, Bi or Po weren't tested."}, "notes": ["Masses are in electron masses, at the polar phonons' energy from each band edge, and α is the Fröhlich coupling. The model leaves out short-range forces, which can trap a carrier whatever its α.", "The remaining notes are on the crystal's structure and ground state.", "r²SCAN puts Cu's and Ag's filled d levels too high, so such a compound's gap is typically 0.8 to 1.5 eV too narrow, and can close."], "structure": {"origin_choice": 2, "cell": {"a": 5.856, "c": 10.813}, "sites": [["Ag", "8c", 0, 0, 0], ["Ba", "4b", 0, 0.25, 0.375], ["O", "8e", 0, 0.25, 0.1363]], "relaxed_in": "r²SCAN", "starting_structure": "a calculated one from the Materials Project"}, "values": {"electron_frohlich_coupling": 3.32, "electron_polaron_binding_meV": 93, "electron_polaron_mass_m_e": 2.2, "hole_frohlich_coupling": 3.03, "hole_polaron_binding_meV": 88, "hole_polaron_mass_m_e": 2.6, "mean_longitudinal_polar_phonon_meV": 27}, "ground_state": {"method": "r²SCAN", "program": "dft", "energy_above_hull_meV_per_atom": 17, "magnetic_order": "none"}, "notes_on_the_results": {"notes": ["ε∞ is 5.39 and ε₀ is 16.7, and 1/ε∞ − 1/ε₀, as a mean over directions, is 0.124. The longitudinal polar modes that screen most lie between 13 and 67 meV. One mean stands for them only roughly.", "Electrons, at Γ: the conductivity mass is 0.85, and α uses ⟨√m⟩² = 1.2. Summed over the polar modes, α is 3.32, and with a mean phonon of 27 meV the length √(ħ/2mω) is 10.9 Å. The polaron is bound by 93.4 meV, and its mass is 2.2. With the band's anisotropy, the coupling adds to the polaron's mass, to first order, as α = 4.36 would in a round band. By direction and band, the masses run from about 0.36 to 2.8 or more, so one mass stands for them only roughly.", "Holes, at Γ: the conductivity mass is 1.2, and α uses ⟨√m⟩² = 1.1, over 2 bands. Summed over the polar modes, α is 3.03, and with a mean phonon of 28 meV the length √(ħ/2mω) is 11.0 Å. The polaron is bound by 88.3 meV, and its mass is 2.6. With the band's anisotropy, the coupling adds to the polaron's mass, to first order, as α = 3.48 would in a round band. The bands' mixing, which is left out, would make the polaron heavier. By direction and band, the masses run from about 0.26 to 3.2 or more, so one mass stands for them only roughly. The band is no ellipsoid, and by a rough estimate its warping could change the polaron's mass by a tenth to a fifth.", "Each band within 0.12 eV of an edge is calculated out to 0.4 Å⁻¹ from it, and interpolated smoothly between the calculated directions. The conductivity mass is from the carriers' mean squared speed in those bands, by Boltzmann's weights. Their kT is set to two fifths of the phonons' energy, so that a parabolic band's current would be carried at that energy.", "For the coupling and the range of masses, a band is taken as a parabola in each direction, which understates α and the polaron's mass where it flattens further out. Where it doesn't reach the phonons' energy, the parabola is fitted where it comes nearest to that, and is rough. In the coupling, a split-off band counts by its Boltzmann factor at 300 K, or is left out if it's over 0.04 eV away and flat in some direction. A polaron's mass is the conductivity mass times the factor that Feynman's whole solution gives for the ellipsoid that best fits its band."]}, "run_times": {"this_property": ["r²SCAN DFPT Γ-point phonons, permittivity and Born charges with their ground state (10 atoms, 75 k-points, further k-points of its own for the field's response): 18 s on 16 vCPUs (AMD EPYC).", "r²SCAN single point with band energies (10 atoms, 75 k-points, bands at 49 k-points): 13 s on 4 vCPUs (AMD EPYC).", "Together these used 5.7 vCPU-minutes."]}}